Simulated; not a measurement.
{"formula": "Ag2ZnSiTe4", "space_group": "I-4", "property": "point defect", "of": {"defect": "F on Te's site"}, "method": {"name": "HSE06 supercell at one k-point, with the atoms held where r²SCAN+rVV10 left them after a search in PBEsol, and corrected for its size", "program": "VASP 6.6.1, with our DFT code for the band gap and the permittivities, and pydefect 0.10.1 for the correction", "known_error": "Twenty donors' levels were 0.13 eV from measured ones on average, but the eight deeper than 0.1 eV were 0.3 off and the worst 1.2."}, "notes": ["Charges from +1 to −1 were calculated, in a supercell of 48 atoms whose images lie 11.6 Å apart. There, at one mean-value k-point, away from Γ, VASP relaxed nine defect structures with PBEsol, and then, with r²SCAN+rVV10, the best at each charge that the defect held. A relaxation stops, often at its first step in the second functional, once it is predicted to gain under 4 meV more in the first or 8 meV in the second, and that gain is counted. One that runs out of steps may have up to 50 meV left. The size correction (after Kumagai and Oba) uses a static permittivity of 11.1 to 11.2 by axis.", "Only the nearest neighbours are listed, so longer bonds may be left out.", "The remaining notes are on the crystal's structure and ground state.", "r²SCAN+rVV10 puts Cu's and Ag's filled d levels too high, so such a compound's gap is typically 0.6 to 1.1 eV too narrow, and can close.", "With spin–orbit coupling a gap in r²SCAN+rVV10 is usually too narrow, so it needn't be nearer the real one than the gap without."], "structure": {"cell": {"a": 6.303, "c": 11.82}, "sites": [["Ag", "2a", 0, 0, 0], ["Ag", "2c", 0, 0.5, 0.25], ["Zn", "2b", 0, 0, 0.5], ["Si", "2d", 0, 0.5, 0.75], ["Te", "8g", 0.2242, 0.2593, 0.627]], "relaxed_in": "r²SCAN+rVV10", "starting_structure": "a calculated one, made by putting other elements into a structure from the Materials Project or the Crystallography Open Database and relaxing it with the learned potential PET-OMat"}, "values": {"host_band_gap_eV": 1.56, "stable_charges": [1, -1], "transition_levels": [{"charges": "+1/-1", "above_valence_band_eV": 1.29, "below_conduction_band_eV": 0.27}]}, "ground_state": {"method": "r²SCAN+rVV10", "program": "our DFT code", "energy_above_hull_meV_per_atom": 0, "magnetic_order": "none"}, "notes_on_the_results": {"notes": ["VASP then ran HSE06 on three of the defect's structures and on the perfect cell, with the atoms held. Those are the states that were stable in r²SCAN or might become so, and the hybrid hasn't tested any other charge. The valence-band top is the perfect cell's highest level, moved by r²SCAN's step from its k-point to the true top, and the gap of 1.6 eV is HSE06's by our DFT code. These values leave out spin–orbit coupling, which narrows the ground state's gap by 0.18 eV.", "As the Fermi level rises through the gap, the defect's charge goes from +1 to −1. (+1/−1) lies 1.29 eV above the valence-band top and 0.27 eV below the conduction-band bottom. It takes more than one electron at once (negative U), and there the charge 0 lies 0.25 eV higher by a hydrogen-like estimate.", "Counting from the valence-band top, the study from r²SCAN+rVV10's energies, in the same gap, has (+1/−1) at 1.02 eV.", "At a charge of +1, it has 1 Si at 1.62 Å, where Te had 1 Si at 2.53 Å, 1 Zn at 2.63 Å and 2 Ag at 2.75 to 2.79 Å, and lies 1.0 Å off the site. At a charge of −1, it has 1 Zn at 1.92 Å and 2 Ag at 2.43 to 2.51 Å, where Te had 1 Si at 2.53 Å, 1 Zn at 2.63 Å and 2 Ag at 2.75 to 2.79 Å, and lies 1.1 Å off the site, and one Ag atom has moved 1.3 Å towards the defect's site."]}, "run_times": {"this_property": ["Our DFT code, r²SCAN single point, 2 runs (8 atoms): 7 s (36 k-points) and 16 s (200 k-points) on 4 vCPUs (Intel Xeon).", "Our DFT code, r²SCAN single point with band energies, 3 runs (8 atoms): from 10 s (75 k-points, bands at 4 k-points) to 23 s (36 k-points, bands at 62 k-points) on 4 vCPUs (Intel Xeon), summing to 44 s.", "Our DFT code, HSE06 single point with band energies (8 atoms, 75 k-points, bands at 4 k-points): 75 s on 16 vCPUs (Intel Xeon).", "Our DFT code, r²SCAN DFPT Γ-point phonons, permittivity and Born charges with their ground state (8 atoms, 5×5×5 k-mesh, 6×6×6 k-mesh for the field's response in a reduced basis): 12 min on 16 vCPUs (Intel Xeon).", "pydefect, finite-size charge corrections, 11 runs: 2 s each on 4 vCPUs (Intel Xeon), summing to 22 s.", "Its runs, timed or not, include those on the perfect crystal, and the semilocal search for the defect's structures."]}}